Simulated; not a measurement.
{"series": "Selective deposition: a molecule's loss from a layer of benzotriazole on each surface, by H₂ [hydrogen]", "what_changes": "the surface", "about": "These values are gathered from the members' own records, and the series may have further members that aren't given here. A pair of members is compared in the methods that have both. The methods disagree on it if two put it in opposite orders, each by more than any stated margin, and it's otherwise too close to tell if one is within that margin. Signs are counted likewise. A percentage is null where the mean size is within the margin. Agreement between methods doesn't show that they're right.", "quantities": [{"quantity": "the energy of the fastest reaction's top, from the reactants, in eV", "methods_and_checks": ["Each member is the first loss from one small, full layer, of a molecule from its better-held half (or of the nearest pairs, for a disulfide). A molecule's going back as it came is left out of the losses by heat. Which sorts were searched depends on what lies near those molecules, such as a proton of the face's, so a difference between members may be their packings' doing. A lower path, or another reaction altogether, may exist. Plane-wave PAW DFT on slabs in the DFT code. Learned potentials proposed the structures, r²SCAN+rVV10 converged them, and any other method is a single point on those. Energies have no zero-point terms. The fastest of the searched reactions is taken for each member, by transition-state theory at 250 °C and 10 Pa, so its sort can change along the series. No rate can exceed the gas's collisions with a site. A star marks what is bound to the surface, and an amorphous face is one small patch, whose sites may not be typical. A product can fall back until its by-product leaves, or until a further step uses it up, which is assumed to take a second. An H atom that splits off an arriving molecule on a metal is assumed not to return. This method's transition states missed our check against measurements: r²SCAN+rVV10 put 18 of 19, mostly of small molecules on silicon and metals, lower against the gas than experiments do, and was off by 0.38 eV on average (76% of their mean size, or 3.7 decades in a rate at 250 °C), and rev-vdW-DF2 by 0.30 eV (59%). A second check judged r²SCAN+rVV10's mean errors by pass marks that we fixed beforehand. Its measurements are mostly of small molecules, and its desorptions mostly of weakly bound ones, near 200 K. The 55 free-energy barriers to desorption from metals were 22% off, mostly too high, which passes, but is no better than guessing one value for all (rev-vdW-DF2 was 30% off, mostly too low, and misses). Without Au and Ag r²SCAN+rVV10's error is 32%, which would miss. The 31 on bare oxides and graphite were 18% off, which passes (rev-vdW-DF2 was 29% off, and misses). The 20 prefactors of desorption were 1.5 decades off, mostly too high, which only just passes, but is no better than guessing one value for all. The 16 free-energy barriers to a first reaction on metals were 26% off, mostly too low, which misses (rev-vdW-DF2 was 26% off, mostly too low, and misses). The 14 free-energy barriers to a layer's decomposition on metals were 51% off, mostly too high, which misses, and is no better than guessing one value for all (rev-vdW-DF2 was 50% off, and misses). The worst was four times too high, in a perfect layer that left its fragments no free site, and 3 more layers gave no value. The 10 chances that a precursor reacts at a collision were 4.2 decades off, too high in 8, which misses, and is no better than guessing one value for all (rev-vdW-DF2 was 4.0 decades off, too high in 8, and misses). About half of those references are our estimates from the dose that saturates a face, whereas the calculation is for its best site. The 12 chances that H₂ or CH₄ reacts at a collision with a metal were 1.6 decades off, too high in 12, which passes (rev-vdW-DF2 was 1.0 decades off, too high in 10, and passes). The 43 full layers' densities were 27% off, which misses. On metals the outcome was right for 42 of 43 molecules that react on heating, and 18 of 27 that leave whole, which misses. Another 5 of its slowest cases hadn't ended. No rate was checked for a precursor of Mo, Ru or Hf, on a native oxide, or for any precursor on a layer. These are calculated steps on ideal slabs, and no forecast of whether or where a film grows, even where the methods agree. A rule that we built on such steps called 22 of 50 published cases of selective deposition rightly (44%), where always saying “no selectivity” gets 25."], "members": [{"member": "amorphous Al₂O₃ with 7.2 OH per nm²", "note": "C₆H₄N₃* + H₂ → benzotriazole + H*. In r²SCAN+rVV10 its products lie 0.44 eV above that top, which can matter more to its rate. One of the face's protons moved to, or well towards, another atom under the bound molecule. The binding includes that, and no barrier to it was searched for. The layer is crowded, in that its weakest molecule gains 0.5 eV less than a lone one in r²SCAN+rVV10. Any one molecule's loss can relieve that, so a fast loss may only thin the layer.", "r²SCAN+rVV10": 1.41, "rev-vdW-DF2": 1.54, "optB88-vdW": 1.62, "HSE06-D3(BJ)": 1.4, "ωB97M-V": 1.46}, {"member": "amorphous SiO₂ with 4.1 OH per nm²", "note": "C₆H₄N₃* + H₂ → benzotriazole + H*. The layer is crowded, in that its weakest molecule gains 0.4 eV less than a lone one in r²SCAN+rVV10. Any one molecule's loss can relieve that, so a fast loss may only thin the layer.", "r²SCAN+rVV10": 1.48, "rev-vdW-DF2": 1.49, "optB88-vdW": 1.57, "HSE06-D3(BJ)": 1.46, "ωB97M-V": 1.64}, {"member": "amorphous Si₃N₄ with 4.3 NH₂ and 4.3 NH per nm²", "note": "C₆H₄N₃* + H₂ → benzotriazole + H*. The layer is crowded, in that its weakest molecule gains 0.5 eV less than a lone one in r²SCAN+rVV10. Any one molecule's loss can relieve that, so a fast loss may only thin the layer.", "r²SCAN+rVV10": 2.23, "rev-vdW-DF2": 2.19, "optB88-vdW": 2.26, "HSE06-D3(BJ)": 2.19, "ωB97M-V": 2.42}], "agreement": {"margin": 0.03, "all methods": {"on_each_member's_sign": {"agree": 3, "disagree": 0}, "on_each_pair's_order": {"agree": 2, "disagree": 1}}, "rev-vdW-DF2 against r²SCAN+rVV10": {"on_each_member's_sign": {"agree": 3, "disagree": 0}, "on_each_pair's_order": {"agree": 2, "disagree": 1}, "mean_difference": 0.0333, "mean_absolute_difference_as_percent_of_the_mean_size": 3.5, "mean_absolute_difference_in_changes_between_members_as_percent_of_their_mean_size": 20.7}, "optB88-vdW against r²SCAN+rVV10": {"on_each_member's_sign": {"agree": 3, "disagree": 0}, "on_each_pair's_order": {"agree": 2, "disagree": 1}, "mean_difference": 0.11, "mean_absolute_difference_as_percent_of_the_mean_size": 6.4, "mean_absolute_difference_in_changes_between_members_as_percent_of_their_mean_size": 22.0}, "HSE06-D3(BJ) against r²SCAN+rVV10": {"on_each_member's_sign": {"agree": 3, "disagree": 0}, "on_each_pair's_order": {"agree": 3, "disagree": 0}, "mean_difference": -0.0233, "mean_absolute_difference_as_percent_of_the_mean_size": 1.4, "mean_absolute_difference_in_changes_between_members_as_percent_of_their_mean_size": 3.7}, "ωB97M-V against r²SCAN+rVV10": {"on_each_member's_sign": {"agree": 3, "disagree": 0}, "on_each_pair's_order": {"agree": 3, "disagree": 0}, "mean_difference": 0.133, "mean_absolute_difference_as_percent_of_the_mean_size": 7.8, "mean_absolute_difference_in_changes_between_members_as_percent_of_their_mean_size": 17.1}}}, {"quantity": "the fastest reaction's barrier from the bound molecule, in eV", "methods_and_checks": ["Each member is the first loss from one small, full layer, of a molecule from its better-held half (or of the nearest pairs, for a disulfide). A molecule's going back as it came is left out of the losses by heat. Which sorts were searched depends on what lies near those molecules, such as a proton of the face's, so a difference between members may be their packings' doing. A lower path, or another reaction altogether, may exist. Plane-wave PAW DFT on slabs in the DFT code. Learned potentials proposed the structures, r²SCAN+rVV10 converged them, and any other method is a single point on those. Energies have no zero-point terms. The fastest of the searched reactions is taken for each member, by transition-state theory at 250 °C and 10 Pa, so its sort can change along the series. No rate can exceed the gas's collisions with a site. A star marks what is bound to the surface, and an amorphous face is one small patch, whose sites may not be typical. A product can fall back until its by-product leaves, or until a further step uses it up, which is assumed to take a second. An H atom that splits off an arriving molecule on a metal is assumed not to return. This method's transition states missed our check against measurements: r²SCAN+rVV10 put 18 of 19, mostly of small molecules on silicon and metals, lower against the gas than experiments do, and was off by 0.38 eV on average (76% of their mean size, or 3.7 decades in a rate at 250 °C), and rev-vdW-DF2 by 0.30 eV (59%). A second check judged r²SCAN+rVV10's mean errors by pass marks that we fixed beforehand. Its measurements are mostly of small molecules, and its desorptions mostly of weakly bound ones, near 200 K. The 55 free-energy barriers to desorption from metals were 22% off, mostly too high, which passes, but is no better than guessing one value for all (rev-vdW-DF2 was 30% off, mostly too low, and misses). Without Au and Ag r²SCAN+rVV10's error is 32%, which would miss. The 31 on bare oxides and graphite were 18% off, which passes (rev-vdW-DF2 was 29% off, and misses). The 20 prefactors of desorption were 1.5 decades off, mostly too high, which only just passes, but is no better than guessing one value for all. The 16 free-energy barriers to a first reaction on metals were 26% off, mostly too low, which misses (rev-vdW-DF2 was 26% off, mostly too low, and misses). The 14 free-energy barriers to a layer's decomposition on metals were 51% off, mostly too high, which misses, and is no better than guessing one value for all (rev-vdW-DF2 was 50% off, and misses). The worst was four times too high, in a perfect layer that left its fragments no free site, and 3 more layers gave no value. The 10 chances that a precursor reacts at a collision were 4.2 decades off, too high in 8, which misses, and is no better than guessing one value for all (rev-vdW-DF2 was 4.0 decades off, too high in 8, and misses). About half of those references are our estimates from the dose that saturates a face, whereas the calculation is for its best site. The 12 chances that H₂ or CH₄ reacts at a collision with a metal were 1.6 decades off, too high in 12, which passes (rev-vdW-DF2 was 1.0 decades off, too high in 10, and passes). The 43 full layers' densities were 27% off, which misses. On metals the outcome was right for 42 of 43 molecules that react on heating, and 18 of 27 that leave whole, which misses. Another 5 of its slowest cases hadn't ended. No rate was checked for a precursor of Mo, Ru or Hf, on a native oxide, or for any precursor on a layer. These are calculated steps on ideal slabs, and no forecast of whether or where a film grows, even where the methods agree. A rule that we built on such steps called 22 of 50 published cases of selective deposition rightly (44%), where always saying “no selectivity” gets 25."], "members": [{"member": "amorphous Al₂O₃ with 7.2 OH per nm²", "note": "C₆H₄N₃* + H₂ → benzotriazole + H*. In r²SCAN+rVV10 its products lie 0.44 eV above that top, which can matter more to its rate. One of the face's protons moved to, or well towards, another atom under the bound molecule. The binding includes that, and no barrier to it was searched for. The layer is crowded, in that its weakest molecule gains 0.5 eV less than a lone one in r²SCAN+rVV10. Any one molecule's loss can relieve that, so a fast loss may only thin the layer.", "r²SCAN+rVV10": 1.59, "rev-vdW-DF2": 1.7, "optB88-vdW": 1.81, "HSE06-D3(BJ)": 1.58, "ωB97M-V": 1.66}, {"member": "amorphous SiO₂ with 4.1 OH per nm²", "note": "C₆H₄N₃* + H₂ → benzotriazole + H*. The layer is crowded, in that its weakest molecule gains 0.4 eV less than a lone one in r²SCAN+rVV10. Any one molecule's loss can relieve that, so a fast loss may only thin the layer.", "r²SCAN+rVV10": 1.54, "rev-vdW-DF2": 1.57, "optB88-vdW": 1.69, "HSE06-D3(BJ)": 1.55, "ωB97M-V": 1.73}, {"member": "amorphous Si₃N₄ with 4.3 NH₂ and 4.3 NH per nm²", "note": "C₆H₄N₃* + H₂ → benzotriazole + H*. The layer is crowded, in that its weakest molecule gains 0.5 eV less than a lone one in r²SCAN+rVV10. Any one molecule's loss can relieve that, so a fast loss may only thin the layer.", "r²SCAN+rVV10": 2.35, "rev-vdW-DF2": 2.33, "optB88-vdW": 2.45, "HSE06-D3(BJ)": 2.33, "ωB97M-V": 2.59}], "agreement": {"margin": 0.03, "all methods": {"on_each_member's_sign": {"agree": 3, "disagree": 0}, "on_each_pair's_order": {"agree": 2, "disagree": 1}}, "rev-vdW-DF2 against r²SCAN+rVV10": {"on_each_member's_sign": {"agree": 3, "disagree": 0}, "on_each_pair's_order": {"agree": 3, "disagree": 0}, "mean_difference": 0.04, "mean_absolute_difference_as_percent_of_the_mean_size": 2.9, "mean_absolute_difference_in_changes_between_members_as_percent_of_their_mean_size": 16.0}, "optB88-vdW against r²SCAN+rVV10": {"on_each_member's_sign": {"agree": 3, "disagree": 0}, "on_each_pair's_order": {"agree": 3, "disagree": 0}, "mean_difference": 0.157, "mean_absolute_difference_as_percent_of_the_mean_size": 8.6, "mean_absolute_difference_in_changes_between_members_as_percent_of_their_mean_size": 14.8}, "HSE06-D3(BJ) against r²SCAN+rVV10": {"on_each_member's_sign": {"agree": 3, "disagree": 0}, "on_each_pair's_order": {"agree": 2, "disagree": 0, "too_close_to_tell": 1}, "mean_difference": -0.00667, "mean_absolute_difference_as_percent_of_the_mean_size": 0.7, "mean_absolute_difference_in_changes_between_members_as_percent_of_their_mean_size": 3.7}, "ωB97M-V against r²SCAN+rVV10": {"on_each_member's_sign": {"agree": 3, "disagree": 0}, "on_each_pair's_order": {"agree": 2, "disagree": 1}, "mean_difference": 0.167, "mean_absolute_difference_as_percent_of_the_mean_size": 9.1, "mean_absolute_difference_in_changes_between_members_as_percent_of_their_mean_size": 21.0}}}, {"quantity": "the fastest reaction's effective free-energy barrier G at 250 °C and 10 Pa, in eV, such that its rate for a site is (kT/h) exp(−G/kT)", "methods_and_checks": ["Each member is the first loss from one small, full layer, of a molecule from its better-held half (or of the nearest pairs, for a disulfide). A molecule's going back as it came is left out of the losses by heat. Which sorts were searched depends on what lies near those molecules, such as a proton of the face's, so a difference between members may be their packings' doing. A lower path, or another reaction altogether, may exist. Plane-wave PAW DFT on slabs in the DFT code. Learned potentials proposed the structures, r²SCAN+rVV10 converged them, and any other method is a single point on those. Energies have no zero-point terms. The fastest of the searched reactions is taken for each member, by transition-state theory at 250 °C and 10 Pa, so its sort can change along the series. No rate can exceed the gas's collisions with a site. A star marks what is bound to the surface, and an amorphous face is one small patch, whose sites may not be typical. A product can fall back until its by-product leaves, or until a further step uses it up, which is assumed to take a second. An H atom that splits off an arriving molecule on a metal is assumed not to return. This method's transition states missed our check against measurements: r²SCAN+rVV10 put 18 of 19, mostly of small molecules on silicon and metals, lower against the gas than experiments do, and was off by 0.38 eV on average (76% of their mean size, or 3.7 decades in a rate at 250 °C), and rev-vdW-DF2 by 0.30 eV (59%). A second check judged r²SCAN+rVV10's mean errors by pass marks that we fixed beforehand. Its measurements are mostly of small molecules, and its desorptions mostly of weakly bound ones, near 200 K. The 55 free-energy barriers to desorption from metals were 22% off, mostly too high, which passes, but is no better than guessing one value for all (rev-vdW-DF2 was 30% off, mostly too low, and misses). Without Au and Ag r²SCAN+rVV10's error is 32%, which would miss. The 31 on bare oxides and graphite were 18% off, which passes (rev-vdW-DF2 was 29% off, and misses). The 20 prefactors of desorption were 1.5 decades off, mostly too high, which only just passes, but is no better than guessing one value for all. The 16 free-energy barriers to a first reaction on metals were 26% off, mostly too low, which misses (rev-vdW-DF2 was 26% off, mostly too low, and misses). The 14 free-energy barriers to a layer's decomposition on metals were 51% off, mostly too high, which misses, and is no better than guessing one value for all (rev-vdW-DF2 was 50% off, and misses). The worst was four times too high, in a perfect layer that left its fragments no free site, and 3 more layers gave no value. The 10 chances that a precursor reacts at a collision were 4.2 decades off, too high in 8, which misses, and is no better than guessing one value for all (rev-vdW-DF2 was 4.0 decades off, too high in 8, and misses). About half of those references are our estimates from the dose that saturates a face, whereas the calculation is for its best site. The 12 chances that H₂ or CH₄ reacts at a collision with a metal were 1.6 decades off, too high in 12, which passes (rev-vdW-DF2 was 1.0 decades off, too high in 10, and passes). The 43 full layers' densities were 27% off, which misses. On metals the outcome was right for 42 of 43 molecules that react on heating, and 18 of 27 that leave whole, which misses. Another 5 of its slowest cases hadn't ended. No rate was checked for a precursor of Mo, Ru or Hf, on a native oxide, or for any precursor on a layer. These are calculated steps on ideal slabs, and no forecast of whether or where a film grows, even where the methods agree. A rule that we built on such steps called 22 of 50 published cases of selective deposition rightly (44%), where always saying “no selectivity” gets 25."], "members": [{"member": "amorphous Al₂O₃ with 7.2 OH per nm²", "note": "C₆H₄N₃* + H₂ → benzotriazole + H*. In r²SCAN+rVV10 its products lie 0.44 eV above that top, which can matter more to its rate. In r²SCAN+rVV10 that rate is 10^-12.1 s⁻¹. One of the face's protons moved to, or well towards, another atom under the bound molecule. The binding includes that, and no barrier to it was searched for. The layer is crowded, in that its weakest molecule gains 0.5 eV less than a lone one in r²SCAN+rVV10. Any one molecule's loss can relieve that, so a fast loss may only thin the layer.", "r²SCAN+rVV10": 2.61, "rev-vdW-DF2": 2.73, "optB88-vdW": 2.87, "HSE06-D3(BJ)": 2.6, "ωB97M-V": 2.66}, {"member": "amorphous SiO₂ with 4.1 OH per nm²", "note": "C₆H₄N₃* + H₂ → benzotriazole + H*. In r²SCAN+rVV10 that rate is 10^-12.5 s⁻¹. The layer is crowded, in that its weakest molecule gains 0.4 eV less than a lone one in r²SCAN+rVV10. Any one molecule's loss can relieve that, so a fast loss may only thin the layer.", "r²SCAN+rVV10": 2.65, "rev-vdW-DF2": 2.67, "optB88-vdW": 2.74, "HSE06-D3(BJ)": 2.64, "ωB97M-V": 2.81}, {"member": "amorphous Si₃N₄ with 4.3 NH₂ and 4.3 NH per nm²", "note": "C₆H₄N₃* + H₂ → benzotriazole + H*. In r²SCAN+rVV10 that rate is 10^-19.9 s⁻¹. The layer is crowded, in that its weakest molecule gains 0.5 eV less than a lone one in r²SCAN+rVV10. Any one molecule's loss can relieve that, so a fast loss may only thin the layer.", "r²SCAN+rVV10": 3.42, "rev-vdW-DF2": 3.38, "optB88-vdW": 3.45, "HSE06-D3(BJ)": 3.38, "ωB97M-V": 3.61}], "agreement": {"margin": 0.05, "all methods": {"on_each_member's_sign": {"agree": 3, "disagree": 0}, "on_each_pair's_order": {"agree": 2, "disagree": 1}}, "rev-vdW-DF2 against r²SCAN+rVV10": {"on_each_member's_sign": {"agree": 3, "disagree": 0}, "on_each_pair's_order": {"agree": 2, "disagree": 0, "too_close_to_tell": 1}, "mean_difference": 0.0333, "mean_absolute_difference_as_percent_of_the_mean_size": 2.1, "mean_absolute_difference_in_changes_between_members_as_percent_of_their_mean_size": 19.8}, "optB88-vdW against r²SCAN+rVV10": {"on_each_member's_sign": {"agree": 3, "disagree": 0}, "on_each_pair's_order": {"agree": 2, "disagree": 0, "too_close_to_tell": 1}, "mean_difference": 0.127, "mean_absolute_difference_as_percent_of_the_mean_size": 4.4, "mean_absolute_difference_in_changes_between_members_as_percent_of_their_mean_size": 28.4}, "HSE06-D3(BJ) against r²SCAN+rVV10": {"on_each_member's_sign": {"agree": 3, "disagree": 0}, "on_each_pair's_order": {"agree": 2, "disagree": 0, "too_close_to_tell": 1}, "mean_difference": -0.02, "mean_absolute_difference_as_percent_of_the_mean_size": 0.7, "mean_absolute_difference_in_changes_between_members_as_percent_of_their_mean_size": 3.7}, "ωB97M-V against r²SCAN+rVV10": {"on_each_member's_sign": {"agree": 3, "disagree": 0}, "on_each_pair's_order": {"agree": 2, "disagree": 0, "too_close_to_tell": 1}, "mean_difference": 0.133, "mean_absolute_difference_as_percent_of_the_mean_size": 4.6, "mean_absolute_difference_in_changes_between_members_as_percent_of_their_mean_size": 17.3}}}]}